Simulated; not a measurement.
{"step": "Al(CH3)Cl* → Al(CH3)* + Cl*", "face": "Ru(0001)", "about": "Part of a network of reactions for the thermal atomic layer deposition of Ru on itself. The slab was cut from the crystal at rev-vdW-DF2's lattice (a = 2.711, c = 4.276 Å), and is 6.4 Å thick, with its lowest 50% of atoms held. In rev-vdW-DF2's tests of this slab with Cl, CO and an adatom, a finer k-mesh than the energies' moved an energy of adsorption by up to 0.01 eV (0.5%), a wider cell (where the site was the same) by 0.01 eV (0.6%), and more held layers by 0.07 eV (3.3%), where the percentages are of those energies' mean size.", "method": "Plane-wave PAW DFT in our DFT code. rev-vdW-DF2 made the structures and vibrations, from starts that learned potentials proposed, and r²SCAN+rVV10, optB88-vdW and RPBE are single points on those structures. optB88-vdW is close kin to rev-vdW-DF2, so their agreement shows little, and RPBE has no dispersion, so it binds large fragments too weakly. A star marks what is adsorbed. Each fragment is alone in its cell on a clean face, where a film that grows is crowded and rough. Energies are electronic, with no zero-point energy unless they say so. The slab is Ru64, with its lowest 32 atoms held, in a cell of 1.02 nm² by 25 Å, with a dipole correction. Its k-mesh is 2×2 shifted for structures and 3×3 shifted for energies, which are extrapolated from a Gaussian smearing of 0.2 eV. Each energy had a search for lower electronic states. rev-vdW-DF2's also tested for a magnet, and the other methods have spin only where it found one. Wavenumbers are with the slab held still, so by the reduced mass the stretch of a bond to one of its atoms is too low, by up to about half where that atom is much the lighter. Reactants and products are each at their lowest found, and apart, from runs that aren't among those timed here. Atoms count as bonded within 1.22 times the sum of their covalent radii plus 0.1 Å, and hollows of different stacking aren't told apart.", "search": "The learned potential PET-MAD began 18 scans and 40 guesses with the bonds half made, and refined the lowest, which it also tried at 24 other places. Another learned potential climbed from 32 copies of the lowest tops. DFT tried 4 of the lowest paths, and a lower one may exist. Moves between sites and conformers are taken to be faster than the step. One calculator jumped between all these structures, which is the likely cause of any warning on its trajectory's energy.", "known_errors": ["Against 15 barriers of small molecules on Ru, Rh, Ir and NiAl, derived from measurements (three are those of functionals that match molecular beams, one of them RPBE), the mean absolute error was 0.41 eV (46% of the mean size) in rev-vdW-DF2, 0.50 (55%) in r²SCAN+rVV10, 0.35 (39%) in optB88-vdW and 0.16 (18%) in RPBE. On average rev-vdW-DF2 put the 7 from the gas 0.56 eV (77%) too low, the 5 splittings on the surface 0.29 eV (31%) too low and the 3 recombinations 0.28 eV (22%) too high. In rev-vdW-DF2, 29 differences between them of over 0.2 eV (0.87 on average) were 58% off, and 86% had the right sign. So rev-vdW-DF2 missed our pass mark (0.2 eV and 25%, with differences under 50% off and 85% right in sign). RPBE met it. Trends between faces are barely tested. No measured case had a halogen, a precursor or a large ligand, or was on Mo or a silicide.", "In all 26 whole reactions that were checked against tabulated enthalpies (of metal halides, carbonyls and RuO₄), all four methods put the way from the gaseous precursor to the film too far uphill, by a mean 1.6 to 1.9 eV a molecule (47% to 57% of the mean size). Their spread doesn't show this error, and how it's shared among the steps is unknown.", "A random 162 steps were searched again on PET-MAD alone, about three times as hard and from another seed. In rev-vdW-DF2 its top was over 0.1 eV lower (about 14% of a typical barrier) in 24, and that much higher in 11. Only 10 of the lower ones were converged saddles that lead to the products, and those were at most 0.5 eV lower.", "As a test of the program alone, VASP made r²SCAN+rVV10 single points on the same structures for 1099 steps of smaller fragments without spin. Its barriers differed from our DFT code's by a mean 0.004 eV (0.6% of their mean size), and by at most 0.03."], "outcome": "The top is a saddle that was converged on DFT's forces, with a negative curvature along its mode. DFT relaxations from its two sides gave the structures before and after it. Those could stop at 0.05 eV/Å, so either may be a shelf and no true minimum.", "top_above_the_reactants_eV": {"rev-vdW-DF2": 0.01, "r²SCAN+rVV10": 0.0, "optB88-vdW": 0.03, "RPBE": 0.04, "range": "0.04 eV, of values near zero (0.03 eV without RPBE)"}, "reaction_energy_eV": {"rev-vdW-DF2": -0.44, "r²SCAN+rVV10": -0.46, "optB88-vdW": -0.36, "RPBE": -0.32, "range": "0.14 eV, 35% of their mean size (0.10 eV without RPBE)", "signs": "agree"}, "rates": {"about": "By transition-state theory, at kT/h over the highest in free energy of the top and the two sides, with no tunnelling, diffusion or count of equivalent paths. Where two fragments meet, a constant is per site, and is to be multiplied by both coverages. The adsorbate's atoms vibrate harmonically on a rigid slab, with imaginary modes and those under 50 cm⁻¹ raised to that, which understates the entropy of what is loosely bound.", "°C": [200, 300, 400], "forward": {"rev-vdW-DF2_zero_point_change_to_the_top_eV": -0.01, "rev-vdW-DF2_prefactor_over_the_top_at_300_°C_per_s": "1.9e+12", "log10_rate_constant_per_s": {"rev-vdW-DF2": [12.2, 12.2, 12.2], "r²SCAN+rVV10": [12.3, 12.3, 12.3], "optB88-vdW": [12.0, 12.1, 12.1], "RPBE": [11.9, 12.0, 12.0], "range": [0.4, 0.3, 0.3], "range_without_RPBE": [0.3, 0.2, 0.2]}}, "backward": {"rev-vdW-DF2_zero_point_change_to_the_top_eV": -0.01, "rev-vdW-DF2_prefactor_over_the_top_at_300_°C_per_s": "3.3e+12", "log10_rate_constant_per_s": {"rev-vdW-DF2": [7.8, 8.6, 9.2], "r²SCAN+rVV10": [7.6, 8.5, 9.1], "optB88-vdW": [8.5, 9.2, 9.7], "RPBE": [8.8, 9.4, 9.9], "range": [1.2, 0.9, 0.8], "range_without_RPBE": [0.9, 0.7, 0.6]}}}, "in_rev-vdW-DF2": {"apart": {"Al(CH3)Cl*": "Al to 3 Ru; Cl to 1 Ru", "Al(CH3)*": "Al to 3 Ru", "Cl*": "Cl to 3 Ru"}, "along_the_path": {"before": {"eV_against_the_top_on_the_structures_mesh": -0.01, "parting_Al1–Cl6_Å": 2.33, "bonded": "Al to 3 Ru; Cl to 1 Ru"}, "top": {"eV_against_the_top_on_the_structures_mesh": 0.0, "parting_Al1–Cl6_Å": 2.48, "bonded": "Al to 3 Ru; Cl to 1 Ru"}, "after": {"eV_against_the_top_on_the_structures_mesh": -0.38, "parting_Al1–Cl6_Å": 3.52, "bonded": "Al to 3 Ru; Cl to 3 Ru"}}, "at_the_top": {"bonds_to_the_slab_Å": {"Al1–Ru(s)": [2.57, 2.58, 2.71], "Cl6–Ru(s)": [2.44]}, "own_bonds_Å": {"Al1–C2": 1.96, "C2–H3": 1.1, "C2–H4": 1.1, "C2–H5": 1.1, "Al1–Cl6": 2.48}, "bader_charge_e": 0.58, "bader_charges_e": {"Al1": 1.88, "C2": -0.71, "H3": 0.02, "H4": 0.02, "H5": 0.01, "Cl6": -0.62}, "work_function_eV": {"clean": 5.3, "with_it": 5.09}, "d_band_centre_of_the_bonded_atoms_when_clean_eV": -1.46, "largest_move_of_a_slab_atom_Å": 0.05, "wavenumbers_cm-1": "52i 31 59 97 119 120 137 224 255 619 634 661 1158 1391 1394 2937 3019 3027", "structure_Å": "Al1 0.00 0.00 2.08; C2 0.04 -0.55 3.95; H3 0.91 -0.13 4.46; H4 -0.87 -0.21 4.48; H5 0.08 -1.65 4.02; Cl6 -0.08 2.47 2.35; Ru(s) -1.41 -0.65 0.02; Ru(s) 1.40 -0.64 0.02; Ru(s) 0.00 1.76 0.02"}}, "run_times": ["a search for a fragment's poses with the learned potential PET-MAD (70 atoms): 494 s on 16 vCPUs (AMD EPYC).", "a search for a step's saddles with the learned potential PET-MAD (70 atoms): 534 s on 16 vCPUs (Intel Xeon).", "rev-vdW-DF2 search for a saddle and its ends in our DFT code, with the learned potential PET-MAD choosing the steps, 2 runs (70 atoms): 350 to 958 s each on 16 vCPUs (AMD EPYC).", "rev-vdW-DF2 relaxation of a slab in our DFT code (64 atoms): 29 s on 16 vCPUs (AMD EPYC).", "rev-vdW-DF2 single point on a slab in our DFT code, with a search for lower electronic states, 3 runs (64 to 70 atoms): 18 to 640 s each on 16 vCPUs (AMD EPYC, Intel Xeon).", "r²SCAN+rVV10 single point on a slab in our DFT code, with a search for lower electronic states, 2 runs (64 to 70 atoms): 115 to 398 s each on 16 vCPUs (AMD EPYC).", "optB88-vdW single point on a slab in our DFT code, with a search for lower electronic states, 2 runs (64 to 70 atoms): 35 to 90 s each on 16 vCPUs (AMD EPYC, Intel Xeon).", "RPBE single point on a slab in our DFT code, with a search for lower electronic states, 2 runs (64 to 70 atoms): 31 to 55 s each on 16 vCPUs (AMD EPYC).", "searches for saddles and their ends with a learned potential, and not DFT (70 atoms): 19 s on one shared H100.", "rev-vdW-DF2 force constants of an adsorbate by finite differences in our DFT code (70 atoms): 1,001 s on 16 vCPUs (Intel Xeon)."]}